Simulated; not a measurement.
{"formula": "(NH4)2Cu(PO3F)2·2H2O", "space_group": "C2/m", "property": "orbital make-up of the electronic states", "method": {"name": "r²SCAN+U+rVV10 (U = 3 eV on Cu), with Löwdin's projections of the states", "program": "our DFT code", "known_error": "In our tests on eleven compounds of Cr to Ni, VASP's U, which acts on other orbitals than our DFT code's, gave the d states 1 to 9 points more of the valence edge, in one made the lowest empty state another band's, and moved the d states' centre up by up to 0.4 eV and the anion's p down by up to 0.6 in the five where those were compared, while another choice of orbitals often changes a share by 10 to 60% of itself."}, "notes": ["Our DFT code projects the states on free atoms' orbitals, made orthogonal by Löwdin's method, and our own script averages over energy, so counts and shares are approximate.", "A shell's centre is the mean energy of the middle 80% of its filled states, over all its element's atoms, and its marks are the means around their 10% and 90% points. Its count includes its share of the bonds, so a formally empty shell has one too.", "What a shell has below the lowest energy that is counted, as in the 2s bands of N, O and F, is left out, so its count can be short.", "Energies are from the valence-band top, and states are counted down to −12 eV. A shell may have gaps between its marks, so its centre is a mean and needn't be a level. Weight in a distant band can pull a mark far out, and the centre too.", "The U lowers the filled states of the shell that it acts on and raises the empty ones, so these figures depend on its size.", "The shares of the highest filled and the lowest empty state are means over any states that are degenerate with them. Those within 0.3 eV can differ, since a flatter band nearby can outweigh that state.", "The rest of the states lies in shells that aren't named, such as most elements' outer s, or in no orbital, as between the atoms. Most metals' empty p shells aren't projected on, so their neighbours' counts and shares take in part of that weight.", "The remaining notes are on the crystal's structure and ground state.", "In our tests on ten oxides and oxychlorides of divalent Cu, the gap in r²SCAN with a U missed measured ones by 0.4 eV on average, and was from 1.0 too narrow to 0.4 too wide.", "r²SCAN+U+rVV10 can choose the wrong magnetic order, or give one to a crystal that really has none."], "caution": "The crystal's structure or ground state is in some doubt; see the notes after the results.", "structure": {"cell": {"a": 13.253, "b": 5.183, "c": 7.374, "beta": 114.52}, "sites": [["N", "4i", 0.3325, 0, 0.2267], ["H", "4i", 0.2476, 0, 0.1775], ["H", "4i", 0.3689, 0, 0.3817], ["H", "8j", 0.0247, 0.1507, 0.3568], ["H", "8j", 0.1427, 0.3418, 0.8269], ["Cu", "2a", 0, 0, 0], ["P", "4i", 0.3667, 0, 0.7749], ["O", "4i", 0.0203, 0, 0.7063], ["O", "4i", 0.4285, 0, 0.6428], ["O", "8j", 0.1207, 0.2579, 0.1018], ["F", "4i", 0.2387, 0, 0.6276]], "relaxed_in": "r²SCAN+U+rVV10 (U = 3 eV on Cu)", "starting_structure": "a measured one from the Crystallography Open Database"}, "values": {"filled_shells": {"N 2p": {"electrons_per_atom": 4.2, "centre_eV": -7.56, "lower_mark_eV": -8.0, "upper_mark_eV": -5.6}, "H 1s": {"electrons_per_atom": 0.4, "centre_eV": -7.64, "lower_mark_eV": -8.2, "upper_mark_eV": -5.9}, "Cu 3d": {"electrons_per_atom": 9.1, "centre_eV": -3.16, "lower_mark_eV": -5.4, "upper_mark_eV": -0.9}, "P 3p": {"electrons_per_atom": 1.1, "centre_eV": -5.43, "lower_mark_eV": -7.8, "upper_mark_eV": -2.6}, "O 2p": {"electrons_per_atom": 5.1, "centre_eV": -3.29, "lower_mark_eV": -7.2, "upper_mark_eV": -1.0}, "F 2p": {"electrons_per_atom": 5.6, "centre_eV": -5.58, "lower_mark_eV": -8.6, "upper_mark_eV": -3.5}}, "shares_within_0.3_eV_of_the_valence_band_top_percent": {"O 2p": 54, "Cu 3d": 43, "F 2p": 1, "the rest": 3}, "shares_within_0.3_eV_of_the_conduction_band_bottom_percent": {"Cu 3d": 75, "O 2p": 17, "P 3p": 1, "F 2p": 1, "the rest": 6}, "shares_of_the_highest_filled_state_percent": {"O 2p": 57, "Cu 3d": 40, "the rest": 2}, "shares_of_the_lowest_empty_state_percent": {"Cu 3d": 75, "O 2p": 16, "P 3p": 2, "F 2p": 1, "the rest": 6}}, "ground_state": {"method": "r²SCAN+U+rVV10", "program": "our DFT code", "energy_above_hull_meV_per_atom": 10, "magnetic_order": "antiferromagnetic"}, "notes_on_the_results": {"notes": ["The remaining notes are on the crystal's structure and ground state.", "The electrons with a U may settle in several states, and this is the lowest that a search found in this cell."]}, "run_times": {"this_property": ["Our DFT code, r²SCAN+U+rVV10 single point with density of states (54 atoms, 48 k-points, 504-point k-mesh for the density of states, spin-polarised): 5.0 min on 16 vCPUs (AMD EPYC)."]}}